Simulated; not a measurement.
{"step": "cyclo[C(CH2CH3)(SiCl3)CHCHCHCH]* → cyclo[C(CH2CH3)(SiCl2)CHCHCHCH]* + Cl*", "face": "δ-Ni₂Si(100)", "about": "Part of a network of reactions for the thermal atomic layer deposition of Ni2Si on itself. The slab was cut from the crystal at rev-vdW-DF2's lattice (a = 5.016, b = 3.715, c = 7.040 Å), and is 6.9 Å thick, with its lowest 44% of atoms held and Ni outermost. In rev-vdW-DF2 it had the lowest surface energy, by only 1 to 3%, of 57 endings of 9 low-index faces that aren't polar, each in its smallest cell, at chemical potentials midway between those of the film's equilibria with its two neighbouring solids. In rev-vdW-DF2's tests of this slab with Cl, CO and an adatom, a finer k-mesh than the energies' moved an energy of adsorption by up to 0.007 eV (0.5%), a wider cell (where the site was the same) by 0.009 eV (0.7%), and more held layers by 0.07 eV (5.0%), where the percentages are of those energies' mean size. The film is taken to be this form of the crystal, though it may grow in another, or be amorphous.", "method": "Plane-wave PAW DFT in our DFT code. rev-vdW-DF2 made the structures and vibrations, from starts that learned potentials proposed, and r²SCAN+rVV10, optB88-vdW and RPBE are single points on those structures. optB88-vdW is close kin to rev-vdW-DF2, so their agreement shows little, and RPBE has no dispersion, so it binds large fragments too weakly. A star marks what is adsorbed. Each fragment is alone in its cell on a clean face, where a film that grows is crowded and rough. Energies are electronic, with no zero-point energy unless they say so. The slab is Ni72Si36, with its lowest 48 atoms held, in a cell of 1.57 nm² by 25 Å, with a dipole correction. Its k-mesh is 2×2 shifted for structures and 2×2 shifted for energies, which are extrapolated from a Gaussian smearing of 0.2 eV. Each energy had a search for lower electronic states. rev-vdW-DF2's also tested for a magnet, and the other methods have spin only where it found one. Wavenumbers are with the slab held still, so by the reduced mass the stretch of a bond to one of its atoms is too low, by up to about half where that atom is much the lighter. Reactants and products are each at their lowest found, and apart, from runs that aren't among those timed here. For a metal complex that any cycle doses, a whole silane, H2, O2, O3 and N2O, that is only among the forms in which it lands from the gas. Free molecules and solids were relaxed in rev-vdW-DF2 too, in cells and meshes of their own, and each method has one cutoff for them and the slab. Atoms count as bonded within 1.22 times the sum of their covalent radii plus 0.1 Å, and hollows of different stacking aren't told apart.", "search": "The learned potential PET-MAD began 18 scans and 40 guesses with the bonds half made, and refined the lowest, which it also tried at 24 other places. Another learned potential climbed from 32 copies of the lowest tops. DFT tried 1 of the lowest paths, and a lower one may exist. Moves between sites and conformers are taken to be faster than the step. One calculator jumped between all these structures, which is the likely cause of any warning on its trajectory's energy.", "known_errors": ["Against 15 barriers of small molecules on Ru, Rh, Ir and NiAl, derived from measurements (three are those of functionals that match molecular beams, one of them RPBE), the mean absolute error was 0.41 eV (46% of the mean size) in rev-vdW-DF2, 0.50 (55%) in r²SCAN+rVV10, 0.35 (39%) in optB88-vdW and 0.16 (18%) in RPBE. On average rev-vdW-DF2 put the 7 from the gas 0.56 eV (77%) too low, the 5 splittings on the surface 0.29 eV (31%) too low and the 3 recombinations 0.28 eV (22%) too high. In rev-vdW-DF2, 29 differences between them of over 0.2 eV (0.87 on average) were 58% off, and 86% had the right sign. So rev-vdW-DF2 missed our pass mark (0.2 eV and 25%, with differences under 50% off and 85% right in sign). RPBE met it. Trends between faces are barely tested. No measured case had a halogen, a precursor or a large ligand, or was on Mo or a silicide.", "A random 162 steps were searched again on PET-MAD alone, about three times as hard and from another seed. In rev-vdW-DF2 its top was over 0.1 eV lower (about 14% of a typical barrier) in 24, and that much higher in 11. Only 10 of the lower ones were converged saddles that lead to the products, and those were at most 0.5 eV lower.", "As a test of the program alone, VASP made r²SCAN+rVV10 single points on the same structures for 1099 steps of smaller fragments without spin. Its barriers differed from our DFT code's by a mean 0.004 eV (0.6% of their mean size), and by at most 0.03."], "outcome": "The top is a saddle that was converged on DFT's forces, with a negative curvature along its mode. DFT relaxations from its two sides gave the structures before and after it. Those could stop at 0.05 eV/Å, so either may be a shelf and no true minimum.", "top_above_the_reactants_eV": {"rev-vdW-DF2": 0.69, "r²SCAN+rVV10": 0.76, "optB88-vdW": 0.73, "RPBE": 1.03, "range": "0.34 eV, 42% of their mean size (0.07 eV without RPBE)"}, "top_above_the_free_molecule_eV": {"rev-vdW-DF2": -1.33, "r²SCAN+rVV10": -1.53, "optB88-vdW": -1.26, "RPBE": 0.64, "range": "2.17 eV, 182% of their mean size (0.27 eV without RPBE)", "signs": "differ, but only by RPBE's"}, "reaction_energy_eV": {"rev-vdW-DF2": -1.3, "r²SCAN+rVV10": -1.4, "optB88-vdW": -1.19, "RPBE": -0.88, "range": "0.52 eV, 44% of their mean size (0.21 eV without RPBE)", "signs": "agree"}, "rates": {"about": "By transition-state theory, at kT/h over the highest in free energy of the top and the two sides, with no tunnelling, diffusion or count of equivalent paths. Where two fragments meet, a constant is per site, and is to be multiplied by both coverages. The adsorbate's atoms vibrate harmonically on a rigid slab, with imaginary modes and those under 50 cm⁻¹ raised to that, which understates the entropy of what is loosely bound.", "°C": [200, 300, 400], "forward": {"rev-vdW-DF2_zero_point_change_to_the_top_eV": 0.0, "rev-vdW-DF2_prefactor_over_the_top_at_300_°C_per_s": "7.8e+11", "log10_rate_constant_per_s": {"rev-vdW-DF2": [4.5, 5.8, 6.7], "r²SCAN+rVV10": [3.8, 5.2, 6.2], "optB88-vdW": [4.1, 5.5, 6.5], "RPBE": [0.9, 2.8, 4.2], "range": [3.6, 3.0, 2.5], "range_without_RPBE": [0.7, 0.6, 0.5]}}, "backward": {"rev-vdW-DF2_zero_point_change_to_the_top_eV": 0.01, "rev-vdW-DF2_prefactor_over_the_top_at_300_°C_per_s": "1.2e+12", "log10_rate_constant_per_s": {"rev-vdW-DF2": [-9.3, -5.6, -3.0], "r²SCAN+rVV10": [-11.1, -7.0, -4.2], "optB88-vdW": [-8.4, -4.9, -2.3], "RPBE": [-8.4, -4.8, -2.3], "range": [2.7, 2.2, 1.9], "range_without_RPBE": [2.7, 2.1, 1.9]}}, "from_the_gas": {"about": "Of an ideal gas that is trapped at every collision, and then either leaves or takes this step, on 15 sites a nm².", "collisions_per_site_and_s_at_10_Pa": [5400.0, 4900.0, 4500.0], "log10_chance_per_collision": {"rev-vdW-DF2": [0.0, 0.0, 0.0], "r²SCAN+rVV10": [0.0, 0.0, 0.0], "optB88-vdW": [0.0, 0.0, 0.0], "RPBE": [-14.8, -13.5, -12.6], "range": [14.8, 13.5, 12.6], "range_without_RPBE": [0.0, 0.0, 0.0]}}}, "in_rev-vdW-DF2": {"apart": {"cyclo[C(CH2CH3)(SiCl3)CHCHCHCH]*": "C to 1 Ni (×4)", "cyclo[C(CH2CH3)(SiCl2)CHCHCHCH]*": "Si to 2 Ni and 1 Si; Cl to 1 Ni; C to 1 Ni (×4)", "Cl*": "Cl to 2 Ni"}, "along_the_path": {"before": {"eV_against_the_top_on_the_structures_mesh": -0.11, "parting_Si9–Cl10_Å": 2.09, "bonded": "Cl to 1 Ni (×2); C to 1 Ni (×4)"}, "top": {"eV_against_the_top_on_the_structures_mesh": 0.0, "parting_Si9–Cl10_Å": 2.12, "bonded": "Cl to 1 Ni (×2); C to 1 Ni (×4)"}, "after": {"eV_against_the_top_on_the_structures_mesh": -1.27, "parting_Si9–Cl10_Å": 3.33, "bonded": "Si to 2 Ni; Cl to 1 Ni and 1 Si; Cl to 1 Ni; C to 1 Ni (×4)"}}, "at_the_top": {"bonds_to_the_slab_Å": {"Cl10–Ni(s)": [2.26], "Cl11–Ni(s)": [2.37], "C13–Ni(s)": [2.11], "C15–Ni(s)": [2.08], "C17–Ni(s)": [2.05], "C19–Ni(s)": [2.08]}, "own_bonds_Å": {"C1–C5": 1.53, "C5–C8": 1.59, "C8–Si9": 1.91, "Si9–Cl10": 2.12, "Si9–Cl11": 2.12, "Si9–Cl12": 2.1, "C8–C13": 1.53, "C13–C15": 1.42, "C15–C17": 1.48, "C8–C19": 1.53, "C17–C19": 1.42}, "bader_charge_e": -0.3, "bader_charges_e": {"C1": 0.03, "C5": 0.04, "C8": -0.63, "Si9": 2.58, "Cl10": -0.69, "Cl11": -0.69, "Cl12": -0.72, "C13": -0.11, "C15": -0.12, "C17": -0.12, "C19": -0.12}, "work_function_eV": {"clean": 4.96, "with_it": 4.41}, "d_band_centre_of_the_bonded_atoms_when_clean_eV": -1.49, "largest_move_of_a_slab_atom_Å": 0.55, "wavenumbers_cm-1": "86i 49 56 71 96 102 128 134 158 166 190 207 217 241 276 299 319 366 386 435 447 477 503 561 592 734 746 756 774 779 833 859 884 924 965 980 1001 1040 1054 1090 1112 1217 1261 1293 1303 1325 1370 1377 1431 1447 1452 2949 2957 2987 3020 3027 3066 3086 3089 3107", "structure_Å": "C1 0.00 0.00 4.77; H2 0.07 -0.09 5.86; H3 -0.66 0.85 4.55; H4 1.00 0.25 4.39; C5 -0.51 -1.32 4.17; H6 0.30 -2.07 4.23; H7 -1.34 -1.71 4.77; C8 -0.94 -1.29 2.64; Si9 -2.64 -0.41 2.59; Cl10 -4.23 -1.76 2.25; Cl11 -2.48 1.59 1.91; Cl12 -3.31 0.11 4.52; C13 0.27 -0.71 1.91; H14 0.62 0.30 2.15; C15 1.16 -1.79 1.68; H16 2.25 -1.73 1.71; C17 0.41 -3.06 1.86; H18 0.90 -4.02 2.01; C19 -0.93 -2.76 2.20; H20 -1.60 -3.48 2.66; Ni(s) -3.83 -1.18 0.10; Ni(s) -2.49 1.00 -0.39; Ni(s) 0.61 -0.97 -0.15; Ni(s) -0.74 -3.16 0.16"}}, "notes": ["cyclo[C(CH2CH3)(SiCl3)CHCHCHCH]* is taken as it lands from the gas, with no full bond from its Si to the slab. A form with one may be much lower, and may be the one in which it lands on another face.", "Whatever has over nine atoms other than H is in a wider cell than the rest. Each energy is taken against its own cell's clean slab."], "run_times": ["a search for a fragment's poses with the learned potential PET-MAD (128 atoms): 1,245 s on 16 vCPUs (AMD EPYC).", "a search for a step's saddles with the learned potential PET-MAD (128 atoms): 1,963 s on 16 vCPUs (Intel Xeon).", "rev-vdW-DF2 search for a saddle and its ends in our DFT code, with the learned potential PET-MAD choosing the steps (128 atoms): 2,815 s on 16 vCPUs (Intel Xeon).", "rev-vdW-DF2 relaxation of a slab in our DFT code (108 atoms): 70 s on 16 vCPUs (AMD EPYC).", "rev-vdW-DF2 single point on a slab in our DFT code, with a search for lower electronic states, 3 runs (108 to 128 atoms): 65 to 835 s each on 16 vCPUs (AMD EPYC, Intel Xeon).", "r²SCAN+rVV10 single point on a slab in our DFT code, with a search for lower electronic states, 2 runs (108 to 128 atoms): 272 to 291 s each on 16 vCPUs (AMD EPYC).", "optB88-vdW single point on a slab in our DFT code, with a search for lower electronic states, 2 runs (108 to 128 atoms): 76 to 192 s each on 16 vCPUs (AMD EPYC, Intel Xeon).", "RPBE single point on a slab in our DFT code, with a search for lower electronic states, 2 runs (108 to 128 atoms): 70 to 81 s each on 16 vCPUs (AMD EPYC, Intel Xeon).", "searches for saddles and their ends with a learned potential, and not DFT (128 atoms): 22 s on one shared H100.", "rev-vdW-DF2 force constants of an adsorbate by finite differences in our DFT code, 4 runs (128 atoms): 808 to 906 s each on 16 vCPUs (AMD EPYC)."]}